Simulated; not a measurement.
{"formula": "BiGaS3", "space_group": "Ama2", "property": "Raman spectrum", "method": {"name": "harmonic modes at Γ, from force constants by displacements in r²SCAN+rVV10, and Born charges and Raman tensors by perturbation theory in r²SCAN, with Placzek's formula for a powder's areas at 532 nm and 300 K, off resonance", "program": "The DFT code, with our own scripts for the modes, their symmetries and their areas", "known_error": "In our tests on 40 insulators, half of 110 measured Raman lines were met within 1.4%, and nine in ten within 7%; the line of largest area was the one that is measured strongest in 8 of 10 crystals (whose spectra we took from memory), and no efficiency was set against a measured one."}, "notes": ["Strongest means of largest area. Widths aren't calculated, and a narrow line may stand taller.", "Only a few kinds of bond are examined in naming a mode's motion, so it may also stretch others.", "The vibrations are calculated without spin–orbit coupling, which can shift them with such heavy atoms.", "Stability away from Γ wasn't calculated.", "The remaining notes are on the crystal's structure and ground state.", "Without spin–orbit coupling, the gap in r²SCAN+rVV10 of a compound of Pb, Bi or Po can be far wider than the real one, as it is in PbTe and Bi₂Te₃.", "With spin–orbit coupling a gap in r²SCAN+rVV10 is usually too narrow, so it needn't be nearer the real one than the gap without."], "caution": "Some of these results are doubtful; see the notes after them.", "structure": {"cell": {"a": 3.872, "b": 21.377, "c": 6.173}, "sites": [["Bi", "4b", 0.25, 0.1625, 0], ["Ga", "4b", 0.25, 0.3874, 0.0495], ["S", "4b", 0.25, 0.0693, 0.7074], ["S", "4b", 0.25, 0.2904, 0.2044], ["S", "4b", 0.25, 0.4103, 0.6973]], "relaxed_in": "r²SCAN+rVV10", "starting_structure": "a calculated one from the Alexandria database"}, "values": {"lines_allowed_by_symmetry": 27, "strongest_line_cm-1": 304, "strongest_line_percent_of_area": 30, "strongest_line_efficiency_1e-9_per_cm_per_sr": 2200, "total_efficiency_1e-9_per_cm_per_sr": 7100, "lines": [{"frequency_cm-1": 17, "symmetry": "A2", "area_percent_of_strongest": null, "kinetic_energy_and_motion": "Bi 62%, S 23%"}, {"frequency_cm-1": 32, "symmetry": "B2", "area_percent_of_strongest": null, "kinetic_energy_and_motion": "Bi 52%, S 25%, Ga 23%"}, {"frequency_cm-1": 59, "symmetry": "A1", "area_percent_of_strongest": 14, "kinetic_energy_and_motion": "Bi 80%, S 18%"}, {"frequency_cm-1": 78, "symmetry": "A2", "area_percent_of_strongest": 9, "kinetic_energy_and_motion": "Ga 49%, Bi 32%, S 19%"}, {"frequency_cm-1": 79, "symmetry": "A1", "area_percent_of_strongest": 69, "kinetic_energy_and_motion": "Ga 64%, S 31%"}, {"frequency_cm-1": 80, "symmetry": "B1", "area_percent_of_strongest": 15, "kinetic_energy_and_motion": "Ga 46%, Bi 38%, S 17%"}, {"frequency_cm-1": 82, "symmetry": "B2", "area_percent_of_strongest": 3, "kinetic_energy_and_motion": "Ga 48%, Bi 26%, S 25%"}, {"frequency_cm-1": 123, "symmetry": "A1", "area_percent_of_strongest": 3, "kinetic_energy_and_motion": "Bi 34%, S 34%, Ga 32%"}, {"frequency_cm-1": 132, "symmetry": "B2", "area_percent_of_strongest": 1, "kinetic_energy_and_motion": "Bi 42%, S 29%, Ga 29%"}, {"frequency_cm-1": 147, "symmetry": "A2", "area_percent_of_strongest": 4, "kinetic_energy_and_motion": "S 78%, Ga 18%"}, {"frequency_cm-1": 153, "symmetry": "B1", "area_percent_of_strongest": 4, "kinetic_energy_and_motion": "S 80%"}, {"frequency_cm-1": 199, "symmetry": "A1", "area_percent_of_strongest": 3, "kinetic_energy_and_motion": "S 83%, Bi 15%"}, {"frequency_cm-1": 199, "symmetry": "B2", "area_percent_of_strongest": 3, "kinetic_energy_and_motion": "S 86%"}, {"frequency_cm-1": 214, "symmetry": "B1", "area_percent_of_strongest": 3, "kinetic_energy_and_motion": "S 98%"}, {"frequency_cm-1": 215, "symmetry": "A2", "area_percent_of_strongest": "<1", "kinetic_energy_and_motion": "S 99%"}, {"frequency_cm-1": 216, "symmetry": "B2", "area_percent_of_strongest": 6, "kinetic_energy_and_motion": "S 95%"}, {"frequency_cm-1": 226, "symmetry": "A1", "area_percent_of_strongest": 2, "kinetic_energy_and_motion": "S 94%"}, {"frequency_cm-1": 269, "symmetry": "A1", "area_percent_of_strongest": 48, "kinetic_energy_and_motion": "S 79%, Ga 17%"}, {"frequency_cm-1": 271, "symmetry": "B2", "area_percent_of_strongest": 9, "kinetic_energy_and_motion": "S 78%, Ga 17%"}, {"frequency_cm-1": 276, "symmetry": "B1", "area_percent_of_strongest": 10, "kinetic_energy_and_motion": "S 79%, Ga 21%; stretches Ga–S"}, {"frequency_cm-1": 284, "symmetry": "A2", "area_percent_of_strongest": 6, "kinetic_energy_and_motion": "S 81%, Ga 19%; stretches Ga–S"}, {"frequency_cm-1": 293, "symmetry": "B2", "area_percent_of_strongest": 4, "kinetic_energy_and_motion": "S 76%, Ga 22%; stretches Ga–S"}, {"frequency_cm-1": 304, "symmetry": "A1", "area_percent_of_strongest": 100, "kinetic_energy_and_motion": "S 88%"}, {"frequency_cm-1": 334, "symmetry": "B2", "area_percent_of_strongest": 2, "kinetic_energy_and_motion": "S 88%; stretches Ga–S"}, {"frequency_cm-1": 338, "symmetry": "A1", "area_percent_of_strongest": 2, "kinetic_energy_and_motion": "S 78%, Ga 19%; stretches Ga–S"}, {"frequency_cm-1": 370, "symmetry": "A1", "area_percent_of_strongest": 5, "kinetic_energy_and_motion": "S 70%, Ga 30%; stretches Ga–S"}, {"frequency_cm-1": 376, "symmetry": "B2", "area_percent_of_strongest": 3, "kinetic_energy_and_motion": "S 70%, Ga 29%; stretches Ga–S"}], "optical_modes_by_where_symmetry_allows_them": {"Raman": "5A2", "Raman and infrared": "9A1 + 4B1 + 9B2"}, "mean_electronic_permittivity": 6.84}, "ground_state": {"method": "r²SCAN+rVV10", "program": "dft", "energy_above_hull_meV_per_atom": 43, "magnetic_order": "none"}, "notes_on_the_results": {"notes": ["Its lines under 50 cm⁻¹ aren't counted among the strongest, in the shares or in the efficiencies. They lie close to the laser's own line, and their areas go nearly as the inverse square of an unsure frequency. As calculated, and in percent of the strongest line above 50 cm⁻¹, those areas are 160 at 17 and 5 at 32 cm⁻¹.", "The line at 79 cm⁻¹ is 69% as strong as the strongest, so the calculation's error could make them change places.", "In the vibration at 304 cm⁻¹, with the largest move of an atom taken as 0.1 Å, the first-order changes of length include +0.01 to +0.07 Å for Ga–S (2.23 to 2.36 Å long, and changing most at 2.36) and −0.03 to +0.05 Å for Bi–S (2.69 to 3.01 Å long, and changing most at 2.69).", "For the three strongest lines above 50 cm⁻¹, the sites with at least 15% of the kinetic energy are: S1 (72%) in the A1 line at 304 cm⁻¹; Ga (64%) and S2 (15%) in the A1 line at 79 cm⁻¹; S1 (41%), S3 (27%) and Ga (17%) in the A1 line at 269 cm⁻¹. An element's sites are numbered in the structure's order.", "With a least direct gap of only 2.04 eV in r²SCAN+rVV10, the Raman strengths are rough, and in our test a gap of 1.2 eV gave ZnO the wrong strongest line. They grow fast as a gap narrows, so any error in the gap shows in them, and a laser of 2.33 eV that is near the real gap, or above it, gives other strengths, by resonance.", "The lowest frequency is too near zero to tell whether the crystal would distort, since for such a vibration a real one under 20 cm⁻¹ can't be told from an imaginary one.", "Polar modes are given at their transverse frequencies, with only the Raman area that is scattered within about 15 cm⁻¹ of those. Their longitudinal and oblique waves scatter at other frequencies, up to 399 cm⁻¹, and are left out of the lines, the total and the shares.", "The remaining notes are on the crystal's structure and ground state.", "In a separate calculation of its elastic constants at 0 K, a strain lowered the structure's energy, so it came out mechanically unstable. These values are for it undistorted.", "Learned potentials relaxed some other structures of this formula and put them higher, and DFT didn't calculate them, so one may still be lower."]}, "run_times": {"this_property": ["r²SCAN+rVV10 finite-difference Γ-point phonons with their ground state (10 atoms, 60 k-points): 64 s on 16 vCPUs (AMD EPYC).", "r²SCAN DFPT permittivity and Born charges with their ground state (10 atoms, 60 k-points, further k-points of its own for the field's response): 22 s on 16 vCPUs (AMD EPYC).", "r²SCAN DFPT Raman tensors and χ⁽²⁾ with their ground state (10 atoms, 96 k-points, 360-point k-mesh for the density and further k-points of its own for the field's response): 3.3 min on 16 vCPUs (AMD EPYC).", "Together these used 76 vCPU-minutes."]}}